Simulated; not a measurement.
{"formula": "ZrBr3", "space_group": "P6_3/mcm", "property": "surface energy and band edges", "of": {"face": "(1 0 -1 0)", "termination": "Br, with ZrBr at 1.91 Å beneath it as cut"}, "method": {"name": "r²SCAN+rVV10 on a slab, with HSE06 for the band edges that are marked so", "program": "dft"}, "notes": ["The cut breaks no bond between nearest neighbours.", "The slab is bare and stoichiometric. A learned potential (PET-OMat) chose its cut and starting positions, from which r²SCAN+rVV10 relaxed it, with its middle held.", "The remaining notes are on the crystal's structure and ground state.", "r²SCAN+rVV10 can choose the wrong magnetic order, or give one to a crystal that really has none."], "caution": "Some of these results are doubtful; see the notes after them.", "values": {"surface_energy_J_per_m2": null, "ionisation_energy_eV": null, "electron_affinity_eV": null}, "structure": {"cell": {"a": 6.748, "c": 6.211}, "sites": [["Zr", "2b", 0, 0, 0], ["Br", "6g", 0.3267, 0, 0.25]], "relaxed_in": "r²SCAN+rVV10", "starting_structure": "a calculated one from the Materials Project", "slab": {"atoms": 32, "thickness_A": 23.4, "surface_cell": {"a": 6.21, "b": 6.75, "gamma": 90.0}}}, "ground_state": {"method": "r²SCAN+rVV10", "program": "dft", "energy_above_hull_meV_per_atom": 0, "magnetic_order": "antiferromagnetic"}, "notes_on_the_results": {"notes": ["The slab, or the cell that it's set against, may not have kept the crystal's state of spins and orbitals, since the slab has under a quarter of that cell's gap. So its figures are unreliable, and none is given as a value.", "The remaining notes are on the crystal's structure and ground state.", "In r²SCAN+rVV10, a gap as narrow as this crystal's is often half the real one, or less."], "on_the_method": {"known_error": "None applies, since it gives no value."}}, "run_times": {"this_property": ["The learned potential PET-OMat, first guess at the structure, which DFT may not use (16 atoms): 8 s on 4 vCPUs (AMD EPYC).", "The learned potential PET-OMat, screening and relaxations of candidate slabs, 3 runs (at most 96 atoms): from 77 s (1 face) to 6.1 min (13 faces) on 16 vCPUs, summing to 8.9 min.", "r²SCAN+rVV10 relaxation in a fixed cell, 8 runs (spin-polarised, cell with vacuum): from 17 s (16 atoms, 16 k-points, 3 steps) to 6.1 min (48 atoms, 8 k-points, 8 steps) on 16 vCPUs (AMD EPYC), summing to 18 min.", "r²SCAN+rVV10 single point, 19 runs: from 6 s (16 atoms, 75 k-points, spin-polarised) to 2.9 min (80 atoms, 10 k-points, spin-polarised, cell with vacuum) on 16 vCPUs, summing to 11 min.", "r²SCAN+rVV10 single point, 3 runs (16 atoms): from 9 s (9 k-points, cell with vacuum) to 15 s (75 k-points) on 4 vCPUs (AMD EPYC), summing to 35 s.", "r²SCAN+rVV10 single point with band energies, 5 runs: from 9 s (16 atoms, 75 k-points, bands at 1 k-point, spin-polarised) to 2.1 min (80 atoms, 10 k-points, bands at 14 k-points, cell with vacuum) on 16 vCPUs (AMD EPYC), summing to 3.6 min.", "r²SCAN+rVV10 single point with band energies (16 atoms, 18 k-points, bands at 1 k-point, spin-polarised): 15 s on 4 vCPUs (AMD EPYC).", "HSE06 single point with band energies (16 atoms, 18 k-points, bands at 3 k-points, spin-polarised): 28 s on 16 vCPUs (AMD EPYC).", "HSE06 single point, 3 runs (cell with vacuum): from 39 s (16 atoms, 9 k-points) to 1.8 min (48 atoms, 3 k-points) on 16 vCPUs, summing to 3.8 min.", "Together these used 12 vCPU-hours.", "These runs were for 3 cuts of its faces together."]}}